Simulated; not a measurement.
{"formula": "CaYAsSe", "space_group": "R3m", "property": "band gap", "method": {"name": "HSE06, without phonons or spin–orbit coupling, but for the values that name the coupling", "program": "dft", "known_error": "In our tests on 150 semiconductors to which it gave 1 to 4 eV, HSE06 missed the measured gap by 0.3 eV on average, and was up to about 1 eV too narrow in ionic ones."}, "notes": ["The change that spin–orbit coupling makes to the gap is from HSE06 made self-consistent with it.", "In our tests on 16 gaps under 4 eV, HSE06 with the coupling was 0.2 eV narrower than measured on average, and it can be 1 eV narrower in an ionic crystal.", "Coordinates of k are in the reciprocal axes of the conventional cell."], "values": {"band_gap_eV": 1.07, "gap_type": "indirect", "valence_top_at": "Γ", "conduction_bottom_at": "zone-boundary point k = (0, 0.5, 1)", "least_direct_gap_eV": 1.93, "least_direct_gap_at": "zone-boundary point k = (0, 0.5, 1)", "band_gap_with_spin_orbit_eV": 0.96, "least_direct_gap_with_spin_orbit_eV": 1.91}, "structure": {"cell": {"a": 4.145, "c": 20.466}, "sites": [["Ca", "3a", 0, 0, 0], ["Y", "3a", 0, 0, 0.4921], ["As", "3a", 0, 0, 0.7506], ["Se", "3a", 0, 0, 0.2446]], "relaxed_in": "r²SCAN+rVV10", "starting_structure": "a calculated one from the Alexandria database"}, "ground_state": {"method": "r²SCAN+rVV10", "program": "dft", "energy_above_hull_meV_per_atom": 79, "band_gap_eV": 0.78, "magnetic_order": "none"}, "run_times": {"this_property": ["HSE06 single point with band energies (4 atoms, 196 k-points, bands at 1 k-point): 37 s on 16 vCPUs (AMD EPYC).", "r²SCAN+SOC single point with band energies (4 atoms, 108 k-points, with a search for the band edges over many further k-points): 7 s on 16 vCPUs (AMD EPYC).", "HSE06+SOC single point with band energies (4 atoms, 196 k-points, bands at 1 k-point): 3.8 min on 16 vCPUs (AMD EPYC).", "r²SCAN single point, 2 runs (4 atoms): 7 s (108 k-points) and 10 s (392 k-points) on 4 vCPUs (AMD EPYC).", "r²SCAN single point with band energies, 2 runs (4 atoms, 256 k-points): 10 s (bands at 32 k-points) and 19 s (bands at 150 k-points) on 4 vCPUs (AMD EPYC).", "Together these used 75 vCPU-minutes."]}}